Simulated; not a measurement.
{"formula": "SrAu2BiSb", "space_group": "P2_1/m", "property": "relaxed structure and formation energy", "method": {"name": "r²SCAN+rVV10", "program": "our DFT code"}, "notes": ["A learned potential took the relaxation's first steps, and DFT finished it. No distortion of lower symmetry was looked for, except any that an order of spins or orbitals brings, so the crystal may be unstable against one.", "The values with spin–orbit coupling rest on a further run, with no atom moved. All the others leave it out. In our tests on six compounds, our DFT code and VASP differed by 0.01 eV per atom on average in the coupling's effect on the formation energy.", "The hull is built from a list of measured and predicted phases of these elements, in the same method. Most of those were relaxed by a learned potential and then loosely by DFT, which in a few left the potential's cell as it was.", "In our tests the cohesive energies of 22 transition metals missed by 0.4 eV per atom on average, and a compound carries its elements' errors in proportion.", "Without spin–orbit coupling, which lowers free atoms of Tl, Pb, Bi and Po, the cohesive energy is too high.", "The states at the Fermi level are averaged over about 0.1 eV.", "A label such as Au1 counts that element's sites, in the structure's order.", "Our list of phases has no other structure of this formula, so none was compared."], "values": {"formation_energy_eV_per_atom": -0.559, "energy_above_hull_meV_per_atom": 43, "cohesive_energy_eV_per_atom": 3.54, "band_gap_eV": 0.0, "states_at_fermi_level_per_eV_per_atom": 0.22, "unenhanced_sommerfeld_coefficient_mJ_per_K2_per_mol_of_atoms": 0.52, "density_g_per_cm3": 10.24, "volume_Å3_per_atom": 26.34, "magnetic_order": "none", "formation_energy_with_spin_orbit_eV_per_atom": -0.549, "band_gap_with_spin_orbit_eV": 0.0, "states_at_fermi_level_with_spin_orbit_per_eV_per_atom": 0.24, "dimensions_of_bonding": 3, "is_polar": false, "nearest_neighbours_Å": {"Au–Sb": 2.64, "Au–Bi": 2.94, "Sr–Au": 3.22}, "neighbours": {"Sr": "8 Au at 3.22 to 3.94 Å, 4 Sb (2 at 3.46 and 2 at 3.75 Å) and 4 Bi (2 at 3.89, 1 at 3.91 and 1 at 4.01 Å) [1 more Sb at 4.18 Å]", "Au1": "1 Sb at 2.64 Å, 4 Bi (1 at 2.94, 2 at 2.96 and 1 at 3.11 Å) and 4 Sr (2 at 3.43 and 2 at 3.79 Å)", "Au2": "4 Sb (2 at 2.77, 1 at 2.86 and 1 at 2.88 Å), 2 Au at 2.88 Å and 4 Sr (1 at 3.22, 2 at 3.67 and 1 at 3.94 Å) [2 more Au at 3.93 Å]", "Bi": "4 Au (1 at 2.94, 2 at 2.96 and 1 at 3.11 Å), 4 Bi (2 at 3.31 and 2 at 3.41 Å) and 4 Sr (2 at 3.89, 1 at 3.91 and 1 at 4.01 Å) [distorted cuboctahedron]", "Sb": "5 Au at 2.64 to 2.88 Å and 4 Sr (2 at 3.46 and 2 at 3.75 Å) [1 more Sr at 4.18 Å]"}, "lowest_mixture_of_other_formulas": [{"formula": "SrAuSb", "space_group": "P6_3/mmc", "share_of_atoms": 0.6, "formation_energy_eV_per_atom": -1.002}, {"formula": "AuBi", "space_group": "P6_3/mmc", "share_of_atoms": 0.4, "formation_energy_eV_per_atom": -0.004, "structure_is_from": "Alexandria"}], "energy_above_that_mixture_meV_per_atom": 43}, "structure": {"cell": {"a": 4.848, "b": 4.654, "c": 11.672, "beta": 90.45}, "sites": [["Sr", "2e", 0.2203, 0.25, 0.2329], ["Au", "2e", 0.2233, 0.25, 0.6555], ["Au", "2e", 0.826, 0.25, 0.0099], ["Bi", "2e", 0.7427, 0.25, 0.5009], ["Sb", "2e", 0.326, 0.25, 0.8778]], "relaxed_in": "r²SCAN+rVV10", "before_relaxation": {"source": "a calculated one, made by putting other elements into a structure from the Materials Project or the Crystallography Open Database and relaxing it with the learned potential PET-OMat", "space_group": "P2_1/m", "cell": {"a": 4.943, "b": 4.719, "c": 11.817, "beta": 90.49}, "sites": [["Sr", "2e", 0.2151, 0.25, 0.2313], ["Au", "2e", 0.2396, 0.25, 0.6555], ["Au", "2e", 0.8224, 0.25, 0.0051], ["Bi", "2e", 0.7473, 0.25, 0.5044], ["Sb", "2e", 0.3237, 0.25, 0.8797]]}}, "notes_on_the_results": {"notes": ["The formation energy is relative to fcc Sr (ferromagnetic in r²SCAN+rVV10, unlike the real metal; the moments lower that metal by about 8 meV per Sr atom), fcc Au, rhombohedral Bi and rhombohedral Sb.", "No lower state came from starting with parallel spins.", "Its electrons could fill whole bands, but these overlap the next by at least 1.77 eV."], "on_the_method": {"known_error": "On compounds with a large volume per atom in our tests, it missed measured formation enthalpies by 0.06 eV per atom and volumes by 1.7% on average. Its competing phases and elements may have used any of our builds. Put on one zero, their energies agreed within 0.13 meV per atom in nine of ten, but about one magnetic run in fifty ended in another state."}}, "run_times": {"relaxation_and_ground_state": ["The learned potential PET-MAD, first guess at the structure, which DFT may not use (10 atoms): 20 s on 4 vCPUs (AMD EPYC).", "Our DFT code, r²SCAN+rVV10 single point, 2 runs (10 atoms): 13 s (32 k-points, spin-polarised) and 17 s (120 k-points, light settings) on 4 vCPUs (AMD EPYC).", "Our DFT code, r²SCAN+rVV10 single point, 3 runs (10 atoms): from 6 s (120 k-points, spin-polarised, light settings) to 12 s (336 k-points) on 16 vCPUs (AMD EPYC), summing to 27 s.", "Our DFT code, r²SCAN+rVV10 relaxation, 2 runs (10 atoms): 21 s (144 k-points, 8 steps) and 29 s (336 k-points, 5 steps) on 16 vCPUs (AMD EPYC).", "Our DFT code, r²SCAN+rVV10 single point with band energies (10 atoms, 160 k-points, bands at 244 k-points): 18 s on 16 vCPUs (AMD EPYC).", "Our DFT code, r²SCAN+rVV10 single point with density of states (10 atoms, 96 k-points, 768-point k-mesh for the density of states): 22 s on 16 vCPUs (AMD EPYC).", "Our DFT code, r²SCAN+rVV10+SOC single point with density of states (10 atoms, 96 k-points, 768-point k-mesh for the density of states): 41 s on 16 vCPUs (AMD EPYC).", "Together these used 45 vCPU-minutes."]}}